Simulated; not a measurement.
{"formula": "NaGdCoWO6", "space_group": "P2_1", "property": "band gap", "method": {"name": "HSE06, without phonons or spin–orbit coupling, but for the values that name the coupling", "program": "dft", "known_error": "In our tests on 44 magnetic insulators of 3d metals, HSE06 missed the measured gap, mostly an edge of absorption, by 0.7 eV on average, and was usually too wide."}, "notes": ["Whether the gap is direct is judged in the zone of the magnetic cell, which is twice as large as the crystal's primitive cell and folds its bands.", "Excitations within a partly filled d shell can absorb light far below this gap.", "That is with the moments along c, and is only an estimate, since a magnet's band edges may be other states in the two methods.", "The remaining notes are on the crystal's structure and ground state.", "r²SCAN+U can choose the wrong magnetic order, or give one to a crystal that really has none."], "structure": {"cell": {"a": 5.388, "b": 5.543, "c": 7.811, "beta": 90.28}, "sites": [["Na", "2a", 0.2457, 0, 0.0008], ["Gd", "2a", 0.2637, 0.0968, 0.5004], ["Co", "2a", 0.2501, 0.5419, 0.7519], ["W", "2a", 0.2409, 0.5374, 0.2334], ["O", "2a", 0.0479, 0.2195, 0.7802], ["O", "2a", 0.074, 0.2422, 0.2137], ["O", "2a", 0.1504, 0.5061, 0.4938], ["O", "2a", 0.3313, 0.5689, 0.011], ["O", "2a", 0.4412, 0.8125, 0.312], ["O", "2a", 0.4698, 0.8403, 0.6905]], "relaxed_in": "r²SCAN+U (U = 2.3 eV on Co and 3 eV on W)", "starting_structure": "a calculated one from the Open Quantum Materials Database"}, "values": {"band_gap_eV": 3.69, "gap_type": "indirect", "least_direct_gap_eV": 3.74, "band_gap_with_spin_orbit_eV": 3.62, "sizes_of_the_largest_moments_within_atomic_spheres_μB": {"Gd": 6.87, "Co": 2.62}}, "ground_state": {"method": "r²SCAN+U", "program": "dft", "energy_above_hull_meV_per_atom": 0, "band_gap_eV": 2.89, "band_gap_with_spin_orbit_eV": 2.82, "magnetic_order": "antiferromagnetic"}, "notes_on_the_results": {"notes": ["The gap with spin–orbit coupling is HSE06's, less the 0.07 eV that the coupling takes from the gap in r²SCAN+U on this structure."]}, "run_times": {"this_property": ["HSE06 single point with band energies (40 atoms, 16 k-points, bands at 1 k-point, spin-polarised): 1.8 min on 32 vCPUs (AMD EPYC)."]}}